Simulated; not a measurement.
{"material": "amorphous SiO₂/largely crystalline HfO₂ with an oxide layer of 75% Pr and 25% P", "family": "dipole layers between amorphous silica and largely crystalline hafnia", "design": {"dopant": "Pr", "codopant": "P", "share": 25}, "added_cations_1e14_per_cm2": {"P": 1.81, "Pr": 5.44}, "method": "Learned potentials made this structure. NEP89 quenched the two films, and PET-MAD relaxed them, and then, with every mass set to 25 u, melted the middle of the stack at 5000 K, held it at 3200 K for 4.5 ps, cooled it to 1400 K in 9 ps and then to 100 K, and relaxed it. r²SCAN in our DFT code at 500 eV (PAW, Γ point, dipole correction) then relaxed it for up to 12 steps, towards 0.12 eV/Å. Atoms tagged 0 stayed where the potentials put them, and those tagged 2 moved as one body. The undoped stacks' and crystalline oxides' values were calculated beforehand in our DFT code, with the same PAW files. A threshold shift is the vacuum step of a blank, which is the same stack with a layer of HfO₂, less this stack's. The learned potential is poor for open 4f shells, so it melted La in place of Pr, and only the DFT relaxation tells the two apart. There Pr is trivalent, with its 4f electrons held in the core, so their levels are left out of the gap. In trials with P alone, no chain of bonds joined the silica to the hafnia in 3 of 16 cells. The shift of such a cell is that of two separate faces with the oxide between them, and not of a bonded gate stack.", "check_against_measurements": "This method missed its check: for six elements, differences between mean shifts were 0.32 V off, where 0.25 was allowed and predicting no change gives 0.44. That supports a large change's direction, and not its size. The other quantities are unchecked. No measured shift was compared for P. No measured shift was compared for Pr.", "limits": "There is no silicon channel, gate metal or fixed charge, and the layer was put at the interface by hand. The potentials have no explicit long-range electrostatics. PET-MAD's energies favour large dipoles more than r²SCAN's do, so it probably exaggerates differences between layers. The slab's free faces can set its gap. The melt's height is fixed by an assumed volume for each oxide, which the added thickness mostly repeats.", "note": "This is one small glass. Its step scatters from glass to glass by 0.6 to 1.2 V, depending on the layer, so only the mean of many is a prediction. A state's shares are as our DFT code divides it among the atoms, and another division would give other shares.", "caution": "Some of these results are doubtful; see the notes after them.", "zero_of_the_shifts": "The blank only adds HfO₂ to HfO₂, which should shift nothing, yet its vacuum step lies 0.26 ± 0.05 V from that of the stack with no layer, for an unknown cause. So the zero of these shifts is unsure by about that much, and those from the blank were mostly more negative than the measured ones.", "threshold_shift_of_all_cells_V": {"mean": -0.484, "standard_error": 0.085, "cells": 127, "mean_from_the_stack_with_no_layer": -0.223}, "r2SCAN": {"vacuum_step_hafnia_less_silica_eV": -1.226, "slab_gap_eV": 4.426, "highest_filled_state_shares": {"O": 0.96, "Si": 0.0, "Hf": 0.04, "P": 0.0, "Pr": 0.0}, "lowest_empty_state_shares": {"O": 0.52, "Si": 0.02, "Hf": 0.1, "P": 0.0, "Pr": 0.36}, "threshold_shift_V": -0.294, "largest_force_left_eV_per_angstrom": 0.303, "dopants": {"P": {"effective_coordination_number": 3.88, "oxygen_bond_angstrom": 1.542, "share_of_its_oxygens_on_Si": 0.12, "share_of_its_oxygens_on_Hf": 0.25}, "Pr": {"effective_coordination_number": 5.81, "oxygen_bond_angstrom": 2.468, "share_of_its_oxygens_on_Si": 0.31, "share_of_its_oxygens_on_Hf": 0.62}}, "Si_O_Si_bridges": 43, "oxygens_on_one_Si": 10, "O_O_bonds": 0}, "structure_from_the_learned_potentials": {"cell_angstrom": [10.5, 10.5, 30.0], "elements": "O Si O Si O O O Si O O Si Si O O Si Si O Si O Si O O O O O O Si O O Si Si O Si O O O O O O O O O Si O Si Si Si Si O O O O O O O O Si Si O O O O Si Si O O Si O O O O Si O O Hf O Hf O O O O O O O Hf Hf O Hf O O O O O O O O O O O Hf O Hf O O O Hf Hf O Hf O Hf O O O O Hf O O O O O Hf Hf Hf O Hf O Hf O O O O O Hf Hf O Hf Hf Hf O Hf O Hf O P Pr O O Pr O O O O O O Pr P O O O Pr Pr O O Pr O", "tags": "1001101011100111000101100011100111001000000110010111100010001011001111101211211111111112221221112222222121112221222121212221111122212112222111221111111111111111111111", "positions_angstrom": [[6.079, 8.42, 13.458], [8.084, 5.656, 6.728], [2.458, 1.23, 7.924], [0.606, 1.493, 11.996], [4.646, 6.546, 12.518], [4.621, 7.228, 5.633], [2.578, 2.947, 9.988], [8.967, 0.831, 7.312], [3.614, 8.864, 12.59], [5.493, 8.25, 10.695], [3.084, 2.938, 11.527], [7.81, 8.662, 6.93], [7.625, 8.585, 8.563], [8.984, 4.578, 10.438], [4.444, 5.43, 11.379], [6.5, 9.104, 9.704], [8.011, 5.58, 8.356], [2.859, 3.557, 5.895], [8.404, 7.239, 6.401], [7.438, 7.974, 14.258], [5.014, 1.647, 7.371], [3.421, 0.945, 16.593], [7.428, 2.845, 11.897], [6.356, 9.006, 6.298], [0.539, 3.223, 8.093], [4.599, 8.04, 8.096], [5.991, 2.958, 11.172], [3.218, 4.516, 11.975], [9.86, 10.347, 15.504], [5.016, 5.669, 6.047], [3.93, 6.607, 8.523], [4.056, 6.126, 10.022], [1.251, 7.373, 9.418], [8.577, 8.252, 13.088], [9.648, 1.973, 6.364], [4.716, 5.544, 7.625], [0.961, 0.747, 10.611], [10.43, 6.488, 9.08], [6.643, 5.344, 5.963], [5.637, 10.237, 8.886], [2.336, 6.854, 8.28], [2.965, 3.714, 7.506], [6.07, 1.26, 8.518], [8.418, 7.102, 10.701], [4.997, 8.167, 12.268], [10.417, 3.417, 6.574], [4.815, 8.59, 6.567], [8.839, 3.697, 11.775], [9.85, 0.458, 8.607], [9.906, 9.312, 11.009], [9.06, 4.675, 13.03], [7.468, 9.609, 10.924], [1.616, 7.117, 10.963], [3.967, 4.629, 5.3], [7.546, 1.38, 7.87], [0.984, 8.976, 9.172], [3.317, 9.987, 17.222], [3.644, 0.997, 6.782], [3.87, 9.921, 6.352], [9.304, 4.615, 6.343], [4.595, 2.353, 11.817], [1.226, 3.705, 5.591], [8.975, 5.98, 9.626], [8.589, 8.54, 11.471], [8.76, 9.914, 6.524], [3.258, 1.998, 5.535], [0.11, 10.141, 9.79], [1.884, 9.227, 17.145], [6.048, 2.294, 9.726], [2.003, 2.202, 12.465], [10.009, 2.608, 11.712], [2.073, 2.758, 8.459], [6.446, 7.623, 18.785], [3.242, 9.144, 22.878], [8.639, 3.639, 19.16], [8.535, 7.683, 21.027], [1.49, 8.03, 23.164], [4.97, 0.015, 20.829], [1.492, 10.488, 20.75], [3.335, 6.184, 15.718], [0.957, 8.934, 14.148], [8.211, 5.291, 20.178], [6.712, 2.821, 19.194], [5.144, 4.529, 17.441], [3.256, 1.169, 20.601], [3.182, 6.409, 20.586], [0.069, 7.587, 18.798], [10.24, 0.117, 24.266], [8.489, 4.214, 24.692], [4.988, 4.214, 24.7], [3.278, 10.305, 18.911], [8.492, 1.408, 24.641], [1.492, 9.468, 24.69], [6.426, 10.436, 18.805], [5.144, 5.374, 20.544], [3.319, 2.519, 19.02], [10.239, 9.144, 22.877], [8.488, 9.466, 24.692], [4.989, 6.657, 24.643], [3.241, 5.364, 24.268], [10.237, 1.367, 22.682], [3.242, 0.113, 24.269], [1.487, 6.658, 24.635], [8.435, 0.069, 20.452], [1.486, 1.41, 24.639], [10.17, 1.017, 20.556], [10.21, 6.449, 20.45], [1.69, 3.618, 17.157], [6.74, 0.115, 24.269], [3.242, 3.894, 22.878], [8.488, 2.779, 23.166], [10.345, 4.958, 18.9], [6.736, 3.895, 22.879], [3.242, 1.367, 22.686], [4.99, 9.465, 24.696], [1.526, 3.791, 19.387], [6.734, 6.618, 22.687], [4.92, 2.542, 21.045], [6.737, 9.146, 22.876], [1.581, 2.532, 21.019], [10.239, 6.616, 22.682], [8.488, 8.03, 23.166], [6.738, 5.363, 24.27], [1.446, 9.031, 19.282], [5.014, 7.84, 21.031], [8.799, 4.965, 14.923], [10.42, 5.834, 15.399], [4.997, 9.07, 19.341], [1.492, 4.216, 24.692], [3.241, 6.617, 22.685], [4.993, 1.408, 24.645], [3.085, 5.084, 19.024], [8.491, 6.655, 24.636], [4.902, 3.829, 19.331], [6.801, 6.689, 20.581], [10.241, 3.892, 22.877], [4.99, 8.027, 23.168], [1.491, 2.778, 23.165], [10.241, 5.364, 24.266], [1.429, 7.781, 21.006], [6.731, 1.161, 20.498], [10.35, 2.446, 19.072], [4.989, 2.777, 23.169], [6.738, 1.369, 22.685], [0.462, 10.339, 14.434], [2.092, 7.278, 13.101], [8.076, 4.06, 17.073], [1.52, 0.835, 14.895], [5.342, 6.765, 16.534], [10.444, 0.471, 13.077], [3.197, 7.752, 19.102], [8.638, 2.876, 15.092], [7.476, 8.616, 15.733], [8.442, 1.591, 17.266], [10.437, 10.363, 18.71], [8.27, 9.564, 17.782], [7.761, 2.643, 16.359], [8.578, 2.567, 20.971], [1.416, 5.279, 20.845], [5.757, 4.558, 11.111], [3.854, 3.098, 16.209], [1.446, 6.21, 17.014], [7.328, 6.349, 14.686], [6.308, 2.412, 16.055], [0.568, 1.403, 16.936], [4.596, 8.994, 17.153]]}, "structure_after_r2SCAN": {"cell_angstrom": [10.5, 10.5, 30.0], "elements": "O Si O Si O O O Si O O Si Si O O Si Si O Si O Si O O O O O O Si O O Si Si O Si O O O O O O O O O Si O Si Si Si Si O O O O O O O O Si Si O O O O Si Si O O Si O O O O Si O O Hf O Hf O O O O O O O Hf Hf O Hf O O O O O O O O O O O Hf O Hf O O O Hf Hf O Hf O Hf O O O O Hf O O O O O Hf Hf Hf O Hf O Hf O O O O O Hf Hf O Hf Hf Hf O Hf O Hf O P Pr O O Pr O O O O O O Pr P O O O Pr Pr O O Pr O", "tags": "1001101011100111000101100011100111001000000110010111100010001011001111101211211111111112221221112222222121112221222121212221111122212112222111221111111111111111111111", "positions_angstrom": [[6.102, 8.555, 13.43], [8.084, 5.656, 6.728], [2.458, 1.23, 7.924], [0.624, 1.525, 12.01], [4.613, 6.643, 12.516], [4.621, 7.228, 5.633], [2.602, 2.996, 9.968], [8.967, 0.831, 7.312], [3.668, 9.029, 12.54], [5.532, 8.249, 10.683], [3.114, 2.97, 11.507], [7.81, 8.662, 6.93], [7.625, 8.585, 8.563], [9.045, 4.517, 10.355], [4.454, 5.484, 11.402], [6.506, 9.114, 9.685], [8.011, 5.58, 8.356], [2.859, 3.557, 5.895], [8.404, 7.239, 6.401], [7.554, 8.326, 14.17], [5.014, 1.647, 7.371], [3.434, 2.143, 16.181], [7.449, 2.846, 11.838], [6.356, 9.006, 6.298], [0.539, 3.223, 8.093], [4.599, 8.04, 8.096], [6.004, 2.994, 11.139], [3.26, 4.538, 12.006], [9.983, 10.788, 15.544], [5.016, 5.669, 6.047], [3.93, 6.607, 8.523], [4.082, 6.132, 10.019], [1.253, 7.373, 9.422], [8.67, 8.445, 12.998], [9.648, 1.973, 6.364], [4.716, 5.544, 7.625], [0.925, 0.846, 10.574], [10.43, 6.488, 9.08], [6.643, 5.344, 5.963], [5.637, 10.237, 8.886], [2.336, 6.854, 8.28], [2.965, 3.714, 7.506], [6.07, 1.26, 8.518], [8.443, 7.107, 10.689], [5.011, 8.256, 12.243], [10.417, 3.417, 6.574], [4.815, 8.59, 6.567], [8.829, 3.74, 11.752], [9.85, 0.458, 8.607], [9.933, 9.358, 10.959], [8.893, 4.912, 12.845], [7.486, 9.651, 10.872], [1.631, 7.13, 10.957], [3.967, 4.629, 5.3], [7.546, 1.38, 7.87], [0.984, 8.976, 9.172], [3.559, 11.182, 16.816], [3.644, 0.997, 6.782], [3.87, 9.921, 6.352], [9.304, 4.615, 6.343], [4.616, 2.364, 11.758], [1.226, 3.705, 5.591], [8.991, 5.961, 9.619], [8.62, 8.586, 11.376], [8.76, 9.914, 6.524], [3.258, 1.998, 5.535], [0.149, 10.178, 9.766], [2.195, 10.292, 16.859], [6.044, 2.37, 9.668], [2.023, 2.241, 12.414], [10.015, 2.669, 11.924], [2.073, 2.758, 8.459], [6.71, 8.702, 18.375], [3.565, 10.286, 22.467], [8.959, 4.744, 18.815], [8.837, 8.826, 20.587], [1.813, 9.172, 22.753], [5.261, 1.155, 20.444], [1.843, 11.611, 20.381], [3.434, 6.892, 15.383], [1.063, 9.109, 14.519], [8.513, 6.428, 19.772], [7.045, 3.906, 18.825], [5.561, 5.65, 17.102], [3.574, 2.322, 20.194], [3.483, 7.516, 20.162], [0.307, 8.732, 18.391], [10.564, 1.259, 23.856], [8.812, 5.357, 24.282], [5.311, 5.356, 24.289], [3.587, 11.483, 18.513], [8.815, 2.551, 24.231], [1.815, 10.611, 24.279], [6.796, 11.459, 18.496], [5.436, 6.509, 20.149], [3.669, 3.688, 18.591], [10.562, 10.287, 22.466], [8.812, 10.609, 24.282], [5.313, 7.799, 24.232], [3.564, 6.506, 23.858], [10.56, 2.509, 22.271], [3.565, 1.256, 23.858], [1.81, 7.801, 24.224], [8.78, 1.191, 20.163], [1.809, 2.552, 24.228], [10.512, 2.139, 20.163], [10.502, 7.573, 20.048], [1.84, 4.68, 16.785], [7.063, 1.257, 23.858], [3.566, 5.037, 22.467], [8.811, 3.921, 22.756], [10.635, 6.106, 18.467], [7.059, 5.038, 22.468], [3.565, 2.51, 22.276], [5.314, 10.608, 24.285], [1.826, 4.899, 18.947], [7.058, 7.76, 22.276], [5.238, 3.678, 20.65], [7.061, 10.288, 22.466], [1.901, 3.663, 20.597], [10.563, 7.759, 22.271], [8.812, 9.172, 22.755], [7.062, 6.506, 23.86], [1.768, 10.157, 18.91], [5.348, 8.991, 20.633], [9.08, 5.494, 14.667], [10.753, 6.409, 14.802], [5.288, 10.226, 18.947], [1.816, 5.359, 24.281], [3.564, 7.76, 22.274], [5.316, 2.55, 24.234], [3.381, 6.216, 18.562], [8.814, 7.798, 24.226], [5.259, 4.946, 18.958], [7.092, 7.816, 20.184], [10.564, 5.035, 22.466], [5.313, 9.17, 22.757], [1.815, 3.921, 22.754], [10.564, 6.507, 23.855], [1.735, 8.889, 20.588], [7.062, 2.238, 20.109], [10.659, 3.55, 18.656], [5.312, 3.92, 22.758], [7.062, 2.512, 22.274], [0.587, 10.563, 14.506], [2.097, 7.498, 13.105], [8.532, 4.791, 16.716], [1.616, 1.149, 14.699], [5.47, 7.888, 16.295], [10.569, 0.359, 13.028], [3.546, 8.874, 18.711], [9.32, 3.371, 15.005], [7.547, 9.153, 15.541], [8.695, 2.288, 17.115], [10.759, 11.46, 18.378], [8.644, 10.362, 17.585], [8.175, 3.314, 16.108], [8.926, 3.704, 20.585], [1.715, 6.395, 20.407], [5.778, 4.605, 11.176], [3.984, 4.412, 15.964], [1.478, 7.27, 16.582], [7.53, 6.773, 14.719], [6.773, 3.29, 15.615], [0.752, 2.364, 16.48], [4.864, 10.222, 16.737]]}, "notes_on_the_results": {"known_limit": "Where our DFT code holds a lanthanide's 4f shell in the core, it uses pslibrary's PAW files with an added f projector. That projector was set by agreement with VASP, so a repeat in VASP isn't wholly independent. "}, "run_times": ["melt and quench of 2 cells with the learned potential PET-MAD, 64 runs (166 atoms): 2,110 to 5,185 s each on 4 vCPUs (AMD EPYC, Intel Xeon).", "r²SCAN relaxation in our DFT code, 127 runs (166 atoms): 153 to 1,042 s each on 16 vCPUs (AMD EPYC, Intel Xeon).", "HSE06 single point in our DFT code, 4 runs (166 atoms): 473 to 722 s each on 16 vCPUs (AMD EPYC)."]}